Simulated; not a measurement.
{"film": "amorphous Ge₂As₃Se₅", "guest": "Nb", "charge": "0", "method": "Plane-wave PAW DFT in our DFT code, at Γ, in fixed periodic cells with one added atom of the guest. Many starts were proposed by a learned potential, and r²SCAN found every structure here, with a cutoff of 330 eV, coarse grids and a held total spin. Energies are single points at those structures, with a free spin and the program's search for lower electronic states, in r²SCAN, r²SCAN+rVV10 and PBEsol at 570 eV, and in HSE06 and DD-PBE0 at 510 eV. (The cutoffs are smooth, and the program's warnings quote their upper ends, 10% higher.) Another method may prefer another site, spin or path than r²SCAN's. DD-PBE0 is PBE0 with 1/ε∞ of exact exchange, here 0.14. A full shell with a wide gap was tested for a magnetic state only in r²SCAN. There is no spin–orbit coupling, and no thermal or zero-point term. A cell's highest filled and lowest empty Kohn–Sham levels are given where they lie at the guest, shifted for its images, which can put them outside the gap.", "cells": "The film is modelled by 6 periodic cells, with no surface, which were chosen from 10 for a low energy and a wide gap. First a learned NEP potential quenched them from the melt at a median rate of about 0.5 K/ps under 0.3 GPa, and the learned PET-MAD-S 1.6 annealed those. r²SCAN, in an earlier build of our DFT code, then aged each by keeping whichever of over 100 local disturbances lowered it, and r²SCAN+rVV10 relaxed it to zero stress. This record uses 2 of them.", "check_against_measurements": "This film and charge haven't been checked. In the method's main check, which it missed, singly charged ions' barriers in SiO₂ and As₂Se₃ were about a quarter too low. Six looser comparisons were from 56% too low to 31% too high, and four disputed or doubtful measurements were missed by factors of 2 to 9.", "known_errors": "Cells' barriers scatter by a median 21% of their mean. A missed chain leaves a barrier too high, and a missed site too low. Searched twice as hard from another seed, 11 barriers under 2.8 eV moved by a mean of 7% (37% at worst). Higher ones are usually too high: 11 moved by a mean of 12% (39% at worst), mostly downwards. The RPA, at r²SCAN's structures, differed from 113 full shells' barriers by a mean of 4%, and VASP's r²SCAN from 14 barriers by 1%. In cells four times as large, 9 barriers at charge +1 moved by a mean of 1.4%, and 3 other saddles weren't found again. Real films have rarer and deeper traps, and other defects, than a few small cells do.", "film_alone": {"atoms_in_a_cell": {"As": 30, "Ge": 20, "Se": 50}, "density_g_per_cm3": 4.48, "r²SCAN_permittivity_at_Γ_as_a_median_of_three_cells": {"static": 9.21, "optical": 6.99}, "gap_at_Γ_eV": {"r²SCAN": 1.32, "r²SCAN+rVV10": 1.31, "PBEsol": 1.06, "HSE06": 1.78, "DD-PBE0": 1.85}, "flaws_summed_over_these_cells": {"As with 4 bonds": 1, "Ge with 3 bonds": 2, "Ge with 2 bonds": 2, "Se with 3 bonds": 3, "Se with 1 bonds": 2}}, "definitions": "A cell's barrier is the highest top on the lowest chain of hops found that takes the guest from its lowest site to a site at least 10 Å away, and counts from the lowest site. The search, in r²SCAN, pulled the guest from the low sites in many directions, ran elastic bands between some of them, converged the saddles that mattered, and relaxed to both sides of each. The other methods were run only at the first site and r²SCAN's one or two highest tops, so they can miss their own highest. It's that atom's own barrier, with no field and no other defect. The charge is the whole cell's, and the barrier has no correction for its images. The film's strain energy is that of its atoms as they stand, with the guest taken away, over the untouched film. Its lasting change compares the last site with the first, each emptied and relaxed. Two of the film's atoms count as bonded up to 0.33 Å over their covalent radii's sum, unless both are Si, Ge, B or P and they share two or more N, O or C neighbours. A bond is listed as broken or made only if their distance also changes by over 0.5 Å, and a metal's contacts with metals, Si or Ge aren't listed.", "this_charge's_mean_energy_over_the_stablest_at_mid-gap_eV": {"r²SCAN": 0.0, "HSE06": 0.0}, "mean_barrier_eV": {"r²SCAN+rVV10": 2.59, "PBEsol": 2.24, "HSE06": 2.62, "DD-PBE0": 2.52}, "methods_spread_percent_of_r²SCAN's": 15, "methods_agree_on_the_cells'_order": true, "rates": {"about": "log₁₀ of the rate a second of such a move, from each method's mean barrier, with an assumed prefactor of 10¹³ a second, no field, and the film and the charge unchanged. An error of 0.2 eV is 1.5 powers of ten at 400 °C.", "100 °C": {"r²SCAN": -22.3, "r²SCAN+rVV10": -22.0, "PBEsol": -17.3, "HSE06": -22.4, "DD-PBE0": -21.0, "r²SCAN's_slowest_and_fastest_cells": [-24.9, -19.6]}, "400 °C": {"r²SCAN": -6.5, "r²SCAN+rVV10": -6.4, "PBEsol": -3.8, "HSE06": -6.6, "DD-PBE0": -5.9, "r²SCAN's_slowest_and_fastest_cells": [-8.0, -5.0]}}, "by_cell": {"cell 1": {"search": "205 pulls (79 of them drawing together atoms of the film that had lost a bond) and 16 bands met 187 sites and 9 converged saddles, in 16,616 force calls, of which the last 7,725 gained little or nothing.", "barrier_eV": {"r²SCAN+rVV10": 2.77, "PBEsol": 2.54, "HSE06": 2.82, "DD-PBE0": 2.74}, "r²SCAN": {"lowest_site": {"film's_bonds_changed": {"broken": {"As–Se": 1, "Ge–Se": 3}, "made": {"As–Ge": 1}}, "neighbours_Å": "Se 2.44, Se 2.55, Se 2.60, Se 2.68, Se 2.69, Ge 2.74", "guest's_Bader_charge_e": 1.68, "cell's_moment_μB": 1.0, "film's_strain_energy_eV": 5.52, "atoms_within_3.6_Å_of_the_guest_xyz": "Se 0.32 -1.49 1.91; Se 0.09 -1.45 -2.10; Se 2.59 -0.11 -0.16; Se -1.23 1.78 1.57; Se -2.66 -0.15 -0.30; Ge 0.83 2.45 -0.91; Ge -1.68 -0.33 2.96; Ge -2.25 -1.37 -2.23"}, "highest_top": {"distance_from_the_lowest_site_Å": 4.8, "film's_bonds_changed_since_then": {"made": {"As–Se": 1, "Ge–Se": 1}}, "neighbours_Å": "Se 2.44, Se 2.64, Se 2.68, Se 2.69, As 2.83, Se 3.42", "guest's_Bader_charge_e": 1.48, "cell's_moment_μB": 1.0, "guest's_Hirshfeld_moment_μB": 1.15, "film's_strain_energy_eV": 4.16, "atoms_within_3.6_Å_of_the_guest_xyz": "Se -0.91 2.08 -0.89; Se 1.82 -1.08 1.59; Se 1.66 0.42 -2.06; Se -0.20 -2.60 -0.66; As -1.04 0.68 2.55; Se -3.25 -0.11 -1.06; Se 1.57 3.01 0.60"}, "hops": [{"top_eV": 1.82, "neighbours_at_the_top_Å": "Se 2.38, Se 2.51, Se 2.66, Se 2.73, Se 2.87, Se 3.31", "next_site_eV": 1.28, "neighbours_there_Å": "Se 2.34, Se 2.50, Se 2.64, Se 2.71, Se 2.78", "guest_moves_Å": 3.6, "film's_largest_move_Å": 1.1, "lesser_sites_passed": 4}, {"top_eV": 2.7, "top_is": "the highest point of a pull or a band, as no saddle converged", "neighbours_at_the_top_Å": "Se 2.39, Se 2.58, Se 2.64, Se 2.70, Se 2.78, Se 3.34", "next_site_eV": 2.14, "neighbours_there_Å": "Se 2.49, Se 2.50, Se 2.73, Se 2.74, As 2.79, Se 2.83", "guest_moves_Å": 2.1, "film's_largest_move_Å": 0.9}, {"neighbours_at_the_top_Å": "Se 2.44, Se 2.64, Se 2.68, Se 2.69, As 2.83, Se 3.42", "next_site_eV": 1.4, "neighbours_there_Å": "Se 2.36, Se 2.55, As 2.63, Se 2.68, Se 2.79, Se 2.85", "guest_moves_Å": 3.0, "film's_largest_move_Å": 2.8, "lesser_sites_passed": 2}, {"next_site_eV": 1.54, "neighbours_there_Å": "Se 2.53, Se 2.54, Ge 2.60, As 2.63, Se 2.67, Se 2.72, As 3.14", "guest_moves_Å": 1.1, "film's_largest_move_Å": 2.6, "lesser_sites_passed": 1}, {"top_eV": 2.27, "top_is": "the highest point of a pull or a band, as no saddle converged", "next_site_eV": 1.1, "neighbours_there_Å": "Se 2.54, As 2.56, Se 2.59, Ge 2.60, Se 2.71, Se 2.72, As 3.05", "guest_moves_Å": 0.3, "film's_largest_move_Å": 1.5}, {"top_eV": 2.36, "neighbours_at_the_top_Å": "Se 2.48, Ge 2.64, Se 2.68, Se 2.72, As 2.86, Se 3.13", "next_site_eV": 1.54, "neighbours_there_Å": "As 2.52, As 2.62, Se 2.65, Se 2.69, Ge 2.74, Se 2.80, Se 2.90", "guest_moves_Å": 2.5, "film's_largest_move_Å": 1.0, "lesser_sites_passed": 1}], "film's_bonds_changed_at_the_end": {"broken": {"As–Ge": 1, "As–Se": 2, "Ge–Se": 3}, "made": {"As–Se": 2, "Ge–Se": 4}}, "lasting_change_in_the_film_eV": -2.64}}, "cell 2": {"search": "5 paths that a learned potential proposed, 421 pulls (169 of them drawing together atoms of the film that had lost a bond) and 29 bands met 388 sites and 37 converged saddles, in 38,753 force calls, of which the last 1,409 gained little or nothing.", "barrier_eV": {"r²SCAN": 2.41, "r²SCAN+rVV10": 2.4, "PBEsol": 1.93, "HSE06": 2.42, "DD-PBE0": 2.31}, "r²SCAN": {"lowest_site": {"film's_bonds_changed": {"broken": {"As–Se": 3, "As–As": 2, "Ge–Se": 1, "Se–Se": 1}, "made": {"As–Se": 4, "As–As": 1}}, "guest's_Bader_charge_e": 1.51, "cell's_moment_μB": 1.0, "guest's_Hirshfeld_moment_μB": 0.8, "highest_filled_level": {"over_the_film's_valence_edge_eV": 0.14, "share_on_the_guest": 0.53}, "film's_strain_energy_eV": 2.9, "atoms_within_3.6_Å_of_the_guest_xyz": "Se 1.05 2.31 0.22; Se 1.63 -1.01 -1.77; As -0.18 0.18 2.65; As -2.39 -0.90 0.78; Se -1.35 1.21 -1.98; Se 1.51 -1.28 1.93; Se -1.09 -2.60 -0.16; Ge -0.16 -0.53 -3.17; As 0.46 2.89 -2.01"}, "highest_top": {"distance_from_the_lowest_site_Å": 2.6, "film's_bonds_changed_since_then": {"broken": {"As–Se": 2, "Ge–Se": 1}, "made": {"As–Se": 1, "Ge–Se": 1, "Se–Se": 1}}, "neighbours_Å": "As 2.50, Se 2.56, Se 2.58, Se 2.60, As 2.64, As 2.76, Se 2.80, Ge 2.86", "guest's_Bader_charge_e": 1.39, "cell's_moment_μB": 1.0, "guest's_Hirshfeld_moment_μB": 0.24, "highest_filled_level": {"over_the_film's_valence_edge_eV": 0.25, "share_on_the_guest": 0.16}, "lowest_empty_level": {"over_the_film's_valence_edge_eV": 0.97, "share_on_the_guest": 0.19}, "film's_strain_energy_eV": 3.53, "atoms_within_3.6_Å_of_the_guest_xyz": "As -0.40 0.36 2.44; Se -1.31 -1.38 -1.72; Se 1.99 -1.63 0.05; Se 1.09 1.88 1.43; As -1.71 -1.93 0.55; As 0.49 -2.01 1.82; Se -1.79 2.05 -0.68; Ge 2.55 0.83 -0.99"}, "hops": [{"top_eV": 1.94, "top_is": "the highest point of a pull or a band, as no saddle converged", "neighbours_at_the_top_Å": "Se 2.44, Se 2.48, Se 2.65, Se 2.65, Se 2.68, Ge 2.83, Ge 3.32", "next_site_eV": 0.94, "neighbours_there_Å": "Se 2.47, Se 2.58, As 2.66, Se 2.67, Se 2.68, Se 2.75, Se 3.08", "guest_moves_Å": 0.7, "film's_largest_move_Å": 2.1}, {"top_eV": 1.86, "top_is": "the highest point of a pull or a band, as no saddle converged", "neighbours_at_the_top_Å": "Se 2.37, Se 2.49, Se 2.54, Se 2.60, Se 2.69, Ge 3.08, Se 3.23", "next_site_eV": 0.6, "neighbours_there_Å": "Se 2.48, Se 2.56, Se 2.60, Se 2.62, Se 2.71, Se 2.75, Ge 2.89", "guest_moves_Å": 1.0, "film's_largest_move_Å": 3.1, "lesser_sites_passed": 5}, {"top_eV": 2.41, "neighbours_at_the_top_Å": "As 2.50, Se 2.56, Se 2.58, Se 2.60, As 2.64, As 2.76, Se 2.80, Ge 2.86", "next_site_eV": 0.76, "neighbours_there_Å": "Se 2.56, Se 2.56, Se 2.56, As 2.64, As 2.69, As 2.75, Se 2.90, Ge 3.01, As 3.14", "guest_moves_Å": 8.3, "film's_largest_move_Å": 2.9, "lesser_sites_passed": 24}, {"top_eV": 1.92, "top_is": "the highest point of a pull or a band, as no saddle converged", "neighbours_at_the_top_Å": "Se 2.49, As 2.60, As 2.67, Se 2.69, Se 2.69, As 2.69, Se 2.75, Ge 3.07", "next_site_eV": 1.07, "guest_moves_Å": 0.7, "film's_largest_move_Å": 0.7}, {"top_eV": 2.23, "top_is": "the highest point of a pull or a band, as no saddle converged", "neighbours_at_the_top_Å": "Se 2.56, Se 2.58, As 2.64, As 2.69, Se 2.71, Se 2.77, Ge 2.86, Se 2.86", "next_site_eV": 0.7, "guest_moves_Å": 1.6, "film's_largest_move_Å": 2.4}, {"top_eV": 2.37, "neighbours_at_the_top_Å": "Se 2.50, As 2.60, Se 2.65, Se 2.71, As 2.72, As 3.04", "next_site_eV": 2.05, "neighbours_there_Å": "Se 2.46, Se 2.57, As 2.67, Se 2.67, Se 2.90, Se 2.94, As 3.23", "guest_moves_Å": 3.1, "film's_largest_move_Å": 2.9, "lesser_sites_passed": 7}], "film's_bonds_changed_at_the_end": {"broken": {"As–Se": 3, "As–As": 1, "Ge–Se": 3}, "made": {"As–Se": 3, "As–As": 1, "Ge–Se": 1, "Ge–Ge": 1, "Se–Se": 1}}, "lasting_change_in_the_film_eV": -1.3}}}, "doubts": ["Some of these results are doubtful; see the notes after them."], "notes_on_the_results": {"doubts": ["At the lowest site in cell 1, in r²SCAN, r²SCAN+rVV10, PBEsol, HSE06 and DD-PBE0, a hole lies in the film, or in a new bond between its anions.", "At the lowest site in cell 1, the program questions the state or energy in r²SCAN, r²SCAN+rVV10 and PBEsol (unconfirmed_state).", "At the lowest site in cell 2, the guest binds to or undoes a flaw of the cell's own (Se with 1 bonds, Se with 3 bonds), which may hold some of the charge, and may be rarer in a real film.", "The search in cell 2 was still finding lower chains or sites near its end."]}, "run_times": ["further relaxations at one charge, in r²SCAN at the searches' cutoff, in our DFT code, 2 runs (101 atoms): 350 to 364 s each on one H100.", "a stretch of the search for hops, in r²SCAN at the searches' cutoff, in our DFT code, 6 runs (101 atoms): 920 to 4,264 s each on one H100.", "searches for saddles and their ends with a learned potential, and not DFT, 4 runs (101 atoms): 250 to 519 s each on one shared H100.", "bands that could complete a lower chain, in r²SCAN at the searches' cutoff, in our DFT code, 2 runs (101 atoms): 71 to 157 s each on one H100.", "single points in r²SCAN, with the search for lower states, in our DFT code, 8 runs (100 to 101 atoms): 331 to 4,508 s each on 8 vCPUs (AMD EPYC 9755).", "single points in r²SCAN, then r²SCAN+rVV10, then PBEsol, with the search for lower states, in our DFT code, 6 runs (101 atoms): 647 to 1,918 s each on 8 vCPUs (AMD EPYC 9755).", "single points in HSE06, then DD-PBE0, with the search for lower states, in our DFT code, 6 runs (101 atoms): 42 to 90 s each on one H100.", "relaxations of the film with the guest taken out, in r²SCAN at the searches' cutoff, in our DFT code, 2 runs (100 atoms): 1,082 to 1,617 s each on 4 vCPUs (AMD EPYC 9755).", "saddles from proposed paths, in r²SCAN at the searches' cutoff, in our DFT code (101 atoms): 555 s on one H100."]}